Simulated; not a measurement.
{"material": "amorphous SiO₂/largely crystalline HfO₂ with an oxide layer of Mg", "family": "dipole layers between amorphous silica and largely crystalline hafnia", "design": {"dopant": "Mg", "codopant": null, "share": 50}, "added_cations_1e14_per_cm2": {"Mg": 7.26}, "method": "Learned potentials made this structure. NEP89 quenched the two films, and PET-MAD relaxed them, and then, with every mass set to 25 u, melted the middle of the stack at 5000 K, held it at 3200 K for 4.5 ps, cooled it to 1400 K in 9 ps and then to 100 K, and relaxed it. r²SCAN at 500 eV (PAW, Γ point, dipole correction) then relaxed it for up to 12 steps, towards 0.12 eV/Å. Atoms tagged 0 stayed where the potentials put them, and those tagged 2 moved as one body. A threshold shift is the vacuum step of a blank, which is the same stack with a layer of HfO₂, less this stack's.", "check_against_measurements": "This method missed its check: for six elements, differences between mean shifts were 0.32 V off, where 0.25 was allowed and predicting no change gives 0.44. That supports a large change's direction, and not its size. The other quantities are unchecked.", "limits": "There is no silicon channel, gate metal or fixed charge, and the layer was put at the interface by hand. The potentials have no explicit long-range electrostatics. PET-MAD's energies favour large dipoles more than r²SCAN's do, so it probably exaggerates differences between layers. The slab's free faces can set its gap.", "note": "This is one small glass. Its step scatters by about 0.8 V from glass to glass, so only the mean of many is a prediction. A state's shares are as the DFT code divides it among the atoms, and another division would give other shares.", "caution": "Some of these results are doubtful; see the notes after them.", "zero_of_the_shifts": "The blank only adds HfO₂ to HfO₂, which should shift nothing, yet its vacuum step lies 0.26 ± 0.05 V from that of the stack with no layer, for an unknown cause. So the zero of these shifts is unsure by about that much, and those from the blank were mostly more negative than the measured ones.", "threshold_shift_of_all_cells_V": {"mean": -0.404, "standard_error": 0.085, "cells": 128, "mean_from_the_stack_with_no_layer": -0.139}, "r2SCAN": {"vacuum_step_hafnia_less_silica_eV": -1.357, "slab_gap_eV": 4.103, "highest_filled_state_shares": {"O": 0.95, "Si": 0.02, "Hf": 0.01, "Mg": 0.02}, "lowest_empty_state_shares": {"O": 0.39, "Si": 0.0, "Hf": 0.61, "Mg": 0.0}, "threshold_shift_V": -0.646, "largest_force_left_eV_per_angstrom": 0.087, "dopants": {"Mg": {"effective_coordination_number": 4.02, "oxygen_bond_angstrom": 2.001, "share_of_its_oxygens_on_Si": 0.85, "share_of_its_oxygens_on_Hf": 0.3}}, "Si_O_Si_bridges": 39, "oxygens_on_one_Si": 18, "O_O_bonds": 0}, "structure_from_the_learned_potentials": {"cell_angstrom": [10.5, 10.5, 29.0], "elements": "O O Si O Si Si Si O O O O Si O O O O O O O Si O Si O Si O Si Si O O Si O Si O O O O O Si O O Si O Si Si O O Si O O O O Si Si O O O Si O Si O O O O O O O O Si O Si Si O Hf O O Hf O Hf O O Hf O Hf O O O O O Hf Hf O O Hf O O O O Hf O O Hf O O O O O O O Hf Hf O O O O Hf O Hf O Hf Hf O O Hf Hf Hf O O Hf O O Hf O Hf O O O O Hf O Hf O O O O Mg O Mg Mg O Mg O O Mg O Mg O Mg O Mg O", "tags": "0111000110110110100101010110110110111100010001011111101100011000100111012211111112222121122112112121121111221221212222211222112122222111221121211111111111111111", "positions_angstrom": [[1.367, 3.552, 9.374], [3.475, 4.281, 10.986], [6.913, 4.792, 9.95], [6.681, 0.818, 13.744], [2.68, 0.043, 7.579], [1.785, 3.06, 7.878], [7.221, 2.867, 6.263], [7.02, 8.821, 15.641], [9.27, 0.433, 10.436], [1.906, 1.447, 7.811], [0.021, 9.512, 12.263], [3.973, 9.289, 12.475], [5.672, 4.278, 8.966], [0.387, 1.211, 13.911], [4.619, 4.884, 13.426], [3.459, 10.0, 8.925], [0.841, 8.197, 15.379], [0.466, 3.497, 6.952], [2.461, 7.602, 8.904], [1.467, 6.759, 14.979], [6.526, 1.433, 5.861], [3.217, 1.323, 16.14], [8.234, 2.994, 7.615], [7.804, 10.365, 10.7], [9.153, 5.465, 6.885], [4.812, 4.29, 11.928], [8.479, 3.659, 12.31], [6.089, 9.77, 7.095], [6.833, 1.014, 11.182], [6.902, 7.285, 16.141], [8.081, 5.749, 9.203], [0.191, 10.295, 10.834], [1.108, 5.528, 10.994], [5.876, 3.805, 6.476], [1.396, 3.286, 12.184], [8.92, 8.248, 13.961], [5.928, 5.288, 11.2], [1.871, 4.107, 10.841], [10.291, 7.312, 8.198], [7.688, 7.738, 7.673], [4.943, 3.433, 7.786], [9.404, 2.302, 12.338], [8.811, 6.591, 8.006], [9.366, 3.856, 6.732], [3.839, 0.305, 6.431], [3.718, 8.505, 11.045], [5.399, 0.698, 6.828], [5.305, 2.769, 12.197], [9.488, 4.877, 12.538], [7.92, 9.135, 11.824], [2.695, 9.309, 13.37], [0.095, 5.966, 12.171], [9.32, 8.461, 12.45], [5.242, 8.067, 8.885], [7.82, 3.738, 10.818], [0.882, 6.377, 13.493], [3.756, 8.474, 9.457], [8.5, 3.417, 5.343], [6.584, 8.789, 8.263], [4.536, 0.294, 12.2], [9.705, 7.185, 11.565], [1.533, 9.385, 7.282], [3.312, 3.668, 7.576], [7.314, 9.8, 9.312], [5.166, 8.41, 13.142], [0.505, 9.265, 9.675], [5.182, 1.82, 8.018], [0.529, 1.948, 12.498], [7.632, 3.491, 13.688], [5.811, 1.244, 12.424], [1.046, 8.33, 8.461], [1.119, 1.027, 11.255], [8.406, 9.69, 22.123], [4.908, 0.626, 23.65], [3.1, 4.126, 17.919], [1.402, 0.146, 18.171], [1.318, 9.165, 19.835], [4.821, 5.412, 18.087], [8.38, 9.52, 19.975], [4.94, 9.479, 20.013], [10.209, 2.737, 19.527], [10.153, 5.558, 21.841], [1.401, 4.439, 22.127], [3.156, 0.302, 21.838], [3.154, 5.55, 21.832], [10.108, 4.067, 17.957], [10.156, 0.307, 21.83], [5.037, 4.756, 16.218], [1.389, 5.247, 17.981], [6.655, 7.026, 23.223], [1.403, 0.624, 23.651], [2.874, 6.621, 18.31], [4.955, 0.325, 18.323], [1.401, 3.066, 23.601], [1.063, 5.563, 16.045], [8.516, 4.226, 20.031], [4.9, 3.068, 23.605], [8.635, 5.438, 18.332], [3.153, 3.024, 21.645], [8.394, 6.752, 16.629], [6.66, 2.936, 19.48], [8.402, 5.878, 23.657], [5.98, 7.123, 17.475], [8.197, 6.996, 19.532], [0.016, 6.548, 18.7], [3.131, 1.562, 17.828], [10.154, 8.281, 21.644], [6.654, 8.279, 21.64], [6.565, 8.177, 19.464], [10.155, 7.028, 23.229], [4.905, 5.876, 23.646], [4.984, 6.938, 19.708], [10.156, 3.031, 21.643], [4.851, 4.207, 19.888], [3.155, 7.023, 23.22], [3.155, 8.276, 21.636], [10.156, 1.774, 23.225], [6.656, 0.307, 21.833], [6.656, 1.772, 23.228], [3.14, 2.852, 19.524], [10.263, 1.35, 17.992], [8.406, 0.625, 23.651], [1.404, 9.69, 22.122], [3.155, 1.773, 23.229], [9.933, 8.262, 19.52], [1.408, 4.163, 19.94], [8.404, 8.32, 23.596], [3.311, 8.126, 19.536], [4.904, 8.318, 23.594], [8.407, 3.066, 23.598], [4.904, 4.435, 22.126], [6.656, 5.554, 21.835], [8.405, 4.442, 22.128], [6.566, 1.664, 17.873], [3.13, 2.575, 15.21], [9.951, 9.327, 17.767], [1.407, 8.318, 23.595], [4.906, 9.689, 22.122], [6.802, 4.55, 18.189], [8.382, 0.464, 17.993], [1.407, 5.877, 23.652], [8.352, 0.736, 16.011], [6.65, 3.028, 21.647], [3.254, 9.536, 18.16], [8.674, 1.599, 14.266], [6.652, 9.669, 18.073], [6.473, 0.231, 15.617], [3.38, 4.469, 15.212], [1.502, 1.543, 19.739], [4.627, 6.792, 13.976], [6.468, 6.54, 14.756], [4.644, 0.502, 16.188], [6.265, 4.548, 14.683], [8.386, 1.764, 19.622], [6.966, 8.538, 13.687], [4.875, 1.711, 19.774], [1.323, 9.982, 14.439], [3.053, 6.507, 14.947], [9.464, 8.361, 15.917], [1.907, 0.32, 16.142]]}, "structure_after_r2SCAN": {"cell_angstrom": [10.5, 10.5, 29.0], "elements": "O O Si O Si Si Si O O O O Si O O O O O O O Si O Si O Si O Si Si O O Si O Si O O O O O Si O O Si O Si Si O O Si O O O O Si Si O O O Si O Si O O O O O O O O Si O Si Si O Hf O O Hf O Hf O O Hf O Hf O O O O O Hf Hf O O Hf O O O O Hf O O Hf O O O O O O O Hf Hf O O O O Hf O Hf O Hf Hf O O Hf Hf Hf O O Hf O O Hf O Hf O O O O Hf O Hf O O O O Mg O Mg Mg O Mg O O Mg O Mg O Mg O Mg O", "tags": "0111000110110110100101010110110110111100010001011111101100011000100111012211111112222121122112112121121111221221212222211222112122222111221121211111111111111111", "positions_angstrom": [[1.367, 3.552, 9.374], [3.417, 4.474, 10.938], [6.876, 4.862, 9.929], [6.597, 1.004, 13.591], [2.68, 0.043, 7.579], [1.785, 3.06, 7.878], [7.221, 2.867, 6.263], [7.002, 9.122, 15.51], [9.282, 0.53, 10.315], [1.906, 1.447, 7.811], [-0.012, 9.634, 12.214], [3.935, 9.5, 12.372], [5.672, 4.278, 8.966], [0.305, 1.366, 13.833], [4.59, 5.092, 13.343], [3.459, 10.0, 8.925], [0.773, 8.471, 15.244], [0.466, 3.497, 6.952], [2.461, 7.602, 8.904], [1.371, 7.026, 14.83], [6.526, 1.433, 5.861], [3.087, 1.655, 16.002], [8.234, 2.994, 7.615], [7.804, 10.514, 10.622], [9.153, 5.465, 6.885], [4.766, 4.474, 11.856], [8.445, 3.826, 12.274], [6.089, 9.77, 7.095], [6.835, 1.195, 11.033], [6.814, 7.598, 16.012], [8.081, 5.749, 9.203], [0.186, 10.377, 10.769], [1.02, 5.634, 10.88], [5.876, 3.805, 6.476], [1.35, 3.417, 12.135], [8.865, 8.346, 13.884], [5.89, 5.458, 11.121], [1.824, 4.227, 10.795], [10.291, 7.312, 8.198], [7.688, 7.738, 7.673], [4.943, 3.433, 7.786], [9.354, 2.464, 12.261], [8.811, 6.591, 8.006], [9.366, 3.856, 6.732], [3.839, 0.305, 6.431], [3.707, 8.539, 11.044], [5.399, 0.698, 6.828], [5.263, 2.949, 12.071], [9.449, 5.046, 12.482], [7.9, 9.348, 11.806], [2.643, 9.616, 13.236], [0.027, 6.139, 12.047], [9.279, 8.595, 12.386], [5.242, 8.067, 8.885], [7.756, 3.825, 10.811], [0.832, 6.64, 13.328], [3.756, 8.474, 9.457], [8.5, 3.417, 5.343], [6.584, 8.789, 8.263], [4.515, 0.462, 11.946], [9.61, 7.34, 11.443], [1.533, 9.385, 7.282], [3.312, 3.668, 7.576], [7.314, 9.8, 9.312], [5.109, 8.687, 13.138], [0.505, 9.265, 9.675], [5.182, 1.82, 8.018], [0.473, 2.08, 12.416], [7.591, 3.691, 13.646], [5.773, 1.419, 12.246], [1.046, 8.33, 8.461], [1.078, 1.142, 11.19], [8.248, 10.147, 21.977], [4.75, 1.082, 23.504], [2.951, 4.536, 17.746], [1.257, 0.555, 18.044], [1.163, 9.603, 19.692], [4.676, 5.824, 17.944], [8.23, 9.965, 19.814], [4.796, 9.915, 19.871], [10.066, 3.145, 19.395], [9.995, 6.015, 21.696], [1.243, 4.896, 21.981], [2.998, 0.759, 21.693], [2.996, 6.006, 21.686], [9.962, 4.465, 17.835], [9.998, 0.764, 21.685], [4.952, 5.083, 16.111], [1.241, 5.657, 17.851], [6.497, 7.482, 23.078], [1.245, 1.081, 23.506], [2.721, 7.036, 18.175], [4.809, 0.753, 18.201], [1.243, 3.523, 23.455], [0.886, 5.892, 15.911], [8.371, 4.648, 19.911], [4.742, 3.524, 23.459], [8.504, 5.841, 18.241], [2.995, 3.48, 21.499], [8.284, 7.06, 16.529], [6.509, 3.364, 19.354], [8.244, 6.334, 23.512], [5.84, 7.51, 17.31], [8.049, 7.438, 19.395], [-0.123, 6.961, 18.585], [2.993, 1.971, 17.674], [9.996, 8.737, 21.498], [6.496, 8.736, 21.495], [6.411, 8.605, 19.315], [9.997, 7.485, 23.084], [4.746, 6.333, 23.5], [4.838, 7.376, 19.556], [9.998, 3.488, 21.498], [4.684, 4.654, 19.743], [2.997, 7.479, 23.074], [2.996, 8.732, 21.49], [9.998, 2.231, 23.079], [6.498, 0.763, 21.688], [6.497, 2.229, 23.083], [2.992, 3.284, 19.375], [10.11, 1.734, 17.883], [8.248, 1.081, 23.505], [1.246, 10.146, 21.977], [2.997, 2.229, 23.083], [9.78, 8.683, 19.378], [1.264, 4.6, 19.793], [8.246, 8.776, 23.451], [3.158, 8.546, 19.395], [4.746, 8.774, 23.448], [8.248, 3.523, 23.453], [4.746, 4.891, 21.98], [6.497, 6.01, 21.689], [8.247, 4.898, 21.983], [6.418, 2.08, 17.783], [2.993, 2.883, 15.043], [9.807, 9.696, 17.611], [1.249, 8.775, 23.45], [4.748, 10.145, 21.977], [6.662, 4.974, 18.086], [8.22, 0.866, 17.894], [1.249, 6.334, 23.507], [8.168, 1.107, 15.922], [6.492, 3.484, 21.502], [3.116, 9.952, 18.038], [8.583, 1.831, 14.177], [6.484, 10.071, 17.899], [6.337, 0.479, 15.482], [3.308, 4.744, 15.117], [1.372, 1.972, 19.596], [4.559, 7.021, 13.88], [6.407, 6.813, 14.643], [4.525, 0.862, 16.065], [6.227, 4.812, 14.613], [8.239, 2.199, 19.498], [6.932, 8.786, 13.576], [4.708, 2.15, 19.65], [1.277, 10.204, 14.349], [2.954, 6.75, 14.816], [9.4, 8.621, 15.825], [1.791, 0.643, 16.029]]}, "notes_on_the_results": {"known_limit": "The melt's height was fixed by an assumed volume for each oxide, mostly near its crystal's, so the added thickness largely repeats that input, and says little about which volumes suit a glass. Also, the blank's own HfO₂ opens about two Si–O–Si bridges a cell, and leaves about four more oxygens on one Si, so a gain in bridges against the blank needn't mean that a layer makes any. "}, "run_times": ["melt and quench of 2 cells with the learned potential PET-MAD, 64 runs (160 atoms): 1,959 to 4,689 s each on 4 vCPUs (AMD EPYC, Intel Xeon).", "r²SCAN relaxation, 128 runs (160 atoms): 95 to 532 s each on 16 vCPUs (AMD EPYC, Intel Xeon).", "HSE06 single point, 4 runs (160 atoms): 400 to 609 s each on 16 vCPUs (AMD EPYC, Intel Xeon)."]}